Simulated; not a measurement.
{"formula": "Mg6NiAg5", "space_group": "Immm", "property": "orbital make-up of the electronic states", "method": {"name": "r²SCAN, with Löwdin's projections of the states", "program": "our DFT code", "known_error": "In our tests on 61 crystals, our DFT code and VASP agreed within 0.05 eV on a centre and 1 point on a share nine times in ten, but another choice of orbitals often changes a share by 10 to 60% of itself, and typically moves a centre by 0.1 eV, or by 0.3 for an early metal's d and 0.7 for a metal's p."}, "notes": ["Our DFT code projects the states on free atoms' orbitals, made orthogonal by Löwdin's method, and our own script averages over energy, so counts and shares are approximate.", "A shell's centre is the mean energy of the middle 80% of its filled states, over all its element's atoms, and its marks are the means around their 10% and 90% points. Its count includes its share of the bonds, so a formally empty shell has one too.", "Energies are from the Fermi level, and states are counted down to −12 eV. A shell may have gaps between its marks, so its centre is a mean and needn't be a level. Weight in a distant band can pull a mark far out, and the centre too.", "Densities of states are of both spins, and are converged to about 5%, except beside narrow peaks and in dips. Those at the Fermi level are averaged over about 0.1 eV, so beside a steep edge they take in its tail."], "caution": "Some of these results are doubtful; see the notes after them.", "structure": {"cell": {"a": 4.602, "b": 6.545, "c": 13.801}, "sites": [["Mg", "4g", 0, 0.2338, 0], ["Mg", "8l", 0, 0.2587, 0.3405], ["Ni", "2b", 0, 0.5, 0.5], ["Ag", "2c", 0.5, 0.5, 0], ["Ag", "4i", 0, 0, 0.1718], ["Ag", "4j", 0.5, 0, 0.3325]], "relaxed_in": "r²SCAN", "starting_structure": "a calculated one from the Alexandria database"}, "values": {"filled_shells": {"Ni 3d": {"electrons_per_atom": 9.1, "centre_eV": -1.35, "lower_mark_eV": -2.0, "upper_mark_eV": -0.7}, "Ag 4d": {"electrons_per_atom": 9.9, "centre_eV": -5.4, "lower_mark_eV": -6.1, "upper_mark_eV": -4.7}}, "states_at_the_fermi_level_per_eV_per_atom": 0.33, "mean_states_per_eV_per_atom_in_ranges_from_the_fermi_level": {"−1.5 to 0 eV": 0.66, "−0.3 to 0 eV": 0.35, "0 to 0.3 eV": 0.3, "0 to 1.5 eV": 0.27}, "shares_at_the_fermi_level_percent": {"Ni 3d": 16, "Ag 4d": 4, "the rest": 80}, "states_at_the_fermi_level_per_eV_per_atom_of_its_element": {"Ni 3d": 0.65, "Ag 4d": 0.029}}, "ground_state": {"method": "r²SCAN", "program": "our DFT code", "energy_above_hull_meV_per_atom": 28, "magnetic_order": "none"}, "notes_on_the_results": {"notes": ["Within 1.5 eV of the Fermi level the density of states, per eV and atom and averaged over about 0.1 eV, is highest (1.68) at −1.35 eV. It stays above half of that from −1.53 to −1.18 eV, which reaches beyond those 1.5 eV. Within 1.5 eV of the Fermi level it is lowest (0.24) at +1.05 eV.", "The rest of the states lies in shells that aren't named, such as most elements' outer s, or in no orbital, as between the atoms. At the Fermi level it is so large that the named shells are a poor description. Most metals' empty p shells aren't projected on, so their neighbours' counts and shares take in part of that weight."]}, "run_times": {"this_property": ["Our DFT code, r²SCAN single point with density of states (12 atoms, 8×8×8 k-mesh, 15×15×15 k-mesh for the density of states): 50 s on 16 vCPUs (AMD EPYC)."]}}